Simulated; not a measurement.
{"material": "amorphous SiO₂/largely crystalline HfO₂ with an oxide layer of 50% P and 50% U", "family": "dipole layers between amorphous silica and largely crystalline hafnia", "design": {"dopant": "U", "codopant": "P", "share": 50}, "added_cations_1e14_per_cm2": {"P": 3.63, "U": 3.63}, "method": "Learned potentials made this structure. NEP89 quenched the two films, and PET-MAD relaxed them, and then, with every mass set to 25 u, melted the middle of the stack at 5000 K, held it at 3200 K for 4.5 ps, cooled it to 1400 K in 9 ps and then to 100 K, and relaxed it. r²SCAN at 500 eV (PAW, Γ point, dipole correction) then relaxed it for up to 12 steps, towards 0.12 eV/Å. Atoms tagged 0 stayed where the potentials put them, and those tagged 2 moved as one body. The undoped stacks' and crystalline oxides' values were calculated beforehand in the DFT code, with the same PAW files. A threshold shift is the vacuum step of a blank, which is the same stack with a layer of HfO₂, less this stack's. In trials with P alone, no chain of bonds joined the silica to the hafnia in 3 of 16 cells. The shift of such a cell is that of two separate faces with the oxide between them, and not of a bonded gate stack.", "check_against_measurements": "This method missed its check: for six elements, differences between mean shifts were 0.32 V off, where 0.25 was allowed and predicting no change gives 0.44. That supports a large change's direction, and not its size. The other quantities are unchecked. No measured shift was compared for P. No measured shift was compared for U.", "limits": "There is no silicon channel, gate metal or fixed charge, and the layer was put at the interface by hand. The potentials have no explicit long-range electrostatics. PET-MAD's energies favour large dipoles more than r²SCAN's do, so it probably exaggerates differences between layers. The slab's free faces can set its gap. The melt's height is fixed by an assumed volume for each oxide, which the added thickness mostly repeats.", "note": "This is one small glass. Its step scatters from glass to glass by 0.6 to 1.2 V, depending on the layer, so only the mean of many is a prediction. A state's shares are as the DFT code divides it among the atoms, and another division would give other shares.", "zero_of_the_shifts": "The blank only adds HfO₂ to HfO₂, which should shift nothing, yet its vacuum step lies 0.26 ± 0.05 V from that of the stack with no layer, for an unknown cause. So the zero of these shifts is unsure by about that much, and those from the blank were mostly more negative than the measured ones.", "threshold_shift_of_all_cells_V": {"mean": -0.467, "standard_error": 0.073, "cells": 119, "mean_from_the_stack_with_no_layer": -0.19}, "r2SCAN": {"vacuum_step_hafnia_less_silica_eV": -1.255, "slab_gap_eV": 0.817, "highest_filled_state_shares": {"O": 0.93, "Si": 0.0, "Hf": 0.01, "P": 0.04, "U": 0.02}, "lowest_empty_state_shares": {"O": 0.08, "Si": 0.0, "Hf": 0.0, "P": 0.0, "U": 0.92}, "threshold_shift_V": 0.248, "largest_force_left_eV_per_angstrom": 0.11, "dopants": {"P": {"effective_coordination_number": 3.95, "oxygen_bond_angstrom": 1.538, "share_of_its_oxygens_on_Si": 0.12, "share_of_its_oxygens_on_Hf": 0.5}, "U": {"effective_coordination_number": 4.31, "oxygen_bond_angstrom": 2.0, "share_of_its_oxygens_on_Si": 0.29, "share_of_its_oxygens_on_Hf": 0.24}}, "Si_O_Si_bridges": 44, "oxygens_on_one_Si": 8, "O_O_bonds": 0}, "structure_from_the_learned_potentials": {"cell_angstrom": [10.5, 10.5, 31.0], "elements": "O Si O Si O O O O O O Si O Si O O O O Si O Si O O O Si O O Si O O O O Si Si Si O O Si O Si O O O O O O O Si Si Si O Si O Si Si O Si O O O O Si O Si Si O O O O O O Si O O Hf O O Hf Hf Hf Hf O Hf O O Hf O Hf Hf Hf Hf O Hf O O O Hf O O Hf Hf O O O O O O O O O O O Hf Hf O O O O O Hf O Hf Hf O Hf Hf O O O Hf O O O O O O O Hf O O O O O O O P O O P O O O O O O O O U O P O P O O O U O O O O U O O U O", "tags": "011100111010010010100100011001100000111000110001110100000111101111111011211212222112122221111221122112222122121211212221211211122221121111121211111111111111111111111111111111", "positions_angstrom": [[3.092, 1.121, 7.852], [8.816, 9.407, 10.408], [5.338, 5.991, 10.049], [7.938, 8.135, 12.842], [2.183, 6.984, 6.061], [3.866, 6.94, 8.102], [1.259, 2.033, 9.919], [9.886, 8.326, 9.876], [5.741, 8.059, 18.259], [9.058, 6.115, 8.77], [1.991, 9.875, 11.3], [5.565, 9.463, 7.694], [1.804, 0.98, 8.818], [0.023, 6.014, 10.935], [3.583, 2.873, 6.038], [0.832, 9.074, 6.7], [9.492, 2.627, 10.867], [8.568, 6.41, 7.26], [2.147, 10.148, 9.702], [7.041, 9.083, 8.255], [3.903, 4.361, 8.335], [8.557, 9.36, 11.982], [1.005, 6.893, 8.373], [4.42, 4.039, 6.821], [9.868, 6.897, 6.37], [6.922, 7.317, 11.887], [6.258, 1.66, 11.749], [9.535, 0.22, 5.691], [8.294, 2.97, 8.321], [0.754, 0.35, 11.802], [3.282, 10.236, 12.179], [8.001, 0.454, 6.224], [0.483, 0.132, 6.426], [3.167, 1.306, 6.247], [6.786, 10.088, 5.486], [8.024, 4.979, 6.637], [4.798, 1.109, 15.832], [5.919, 5.063, 12.465], [7.274, 4.221, 12.253], [7.524, 7.674, 7.502], [7.779, 2.079, 6.046], [0.487, 0.898, 7.873], [7.329, 9.069, 9.814], [7.072, 2.682, 12.713], [7.997, 10.326, 7.753], [5.934, 3.531, 7.028], [3.774, 6.914, 6.457], [8.126, 2.87, 9.948], [4.427, 0.663, 12.774], [4.29, 4.814, 15.53], [7.532, 3.424, 6.969], [4.261, 7.17, 12.117], [3.947, 5.738, 9.208], [5.308, 9.598, 6.097], [4.627, 8.132, 5.746], [0.841, 7.464, 6.849], [4.285, 0.281, 5.679], [6.992, 1.719, 10.298], [8.621, 7.465, 16.654], [9.448, 0.33, 10.006], [10.492, 1.346, 10.729], [4.343, 5.45, 5.993], [10.312, 6.803, 9.53], [5.606, 6.406, 11.616], [7.574, 4.231, 10.634], [4.529, 4.309, 18.02], [4.214, 0.875, 14.342], [2.785, 5.946, 10.329], [9.754, 10.19, 14.406], [1.712, 0.873, 5.615], [2.726, 6.889, 11.672], [4.643, 2.029, 11.848], [3.673, 3.116, 23.507], [6.572, 1.164, 20.074], [0.55, 1.902, 18.075], [8.873, 8.363, 25.462], [1.374, 8.242, 20.148], [10.17, 3.112, 25.09], [2.259, 8.364, 23.989], [4.922, 3.112, 25.091], [6.394, 10.112, 23.699], [6.578, 8.392, 20.042], [9.167, 4.719, 19.762], [8.922, 6.611, 23.504], [9.32, 10.142, 21.333], [8.873, 1.365, 25.461], [10.17, 6.611, 25.089], [10.171, 10.111, 25.09], [7.507, 1.362, 23.986], [4.081, 9.018, 18.131], [7.806, 8.236, 21.859], [8.748, 3.244, 21.34], [7.772, 1.367, 21.815], [8.922, 10.111, 23.504], [3.624, 8.365, 25.465], [5.964, 4.716, 19.297], [2.356, 1.203, 21.844], [3.624, 4.869, 25.466], [2.258, 4.865, 23.99], [4.121, 6.654, 21.298], [5.259, 10.113, 19.7], [0.814, 4.862, 25.512], [3.624, 1.365, 25.464], [8.873, 4.864, 25.462], [1.145, 6.614, 23.701], [2.682, 8.094, 16.944], [8.924, 3.112, 23.503], [6.067, 8.361, 25.51], [2.515, 8.421, 21.861], [6.395, 3.112, 23.701], [5.958, 6.448, 20.325], [4.921, 10.111, 25.091], [1.315, 1.3, 19.763], [3.248, 1.956, 19.549], [6.066, 1.362, 25.512], [10.313, 8.24, 21.535], [1.144, 3.112, 23.702], [1.145, 10.114, 23.702], [7.508, 4.862, 23.986], [10.107, 1.672, 20.966], [2.257, 1.363, 23.99], [9.078, 6.573, 21.439], [10.063, 4.53, 17.004], [7.507, 8.363, 23.987], [3.864, 10.132, 21.334], [2.297, 3.958, 16.874], [1.272, 1.652, 15.294], [3.673, 10.113, 23.506], [4.921, 6.611, 25.09], [6.394, 6.612, 23.699], [3.673, 6.615, 23.506], [7.789, 4.977, 21.947], [7.868, 10.082, 19.96], [0.815, 8.362, 25.514], [10.377, 4.66, 21.97], [5.089, 8.461, 21.546], [3.607, 2.85, 21.219], [6.941, 1.564, 18.085], [4.572, 4.561, 20.86], [0.815, 1.361, 25.514], [0.711, 6.153, 20.312], [6.066, 4.861, 25.512], [8.448, 7.293, 19.56], [2.696, 9.848, 19.598], [7.585, 1.229, 16.728], [5.989, 0.182, 12.421], [4.17, 2.435, 16.481], [1.084, 4.845, 21.034], [0.626, 7.366, 18.157], [9.332, 7.334, 13.301], [6.428, 1.333, 15.67], [0.504, 9.395, 16.738], [5.03, 1.421, 21.483], [8.562, 4.811, 13.023], [8.046, 10.269, 16.767], [4.461, 10.384, 16.798], [9.144, 5.969, 18.146], [3.225, 7.276, 19.667], [1.17, 8.006, 16.801], [1.458, 3.595, 20.27], [3.835, 3.975, 16.639], [8.704, 2.161, 16.314], [2.37, 5.131, 21.864], [0.386, 4.228, 14.302], [0.454, 2.89, 16.272], [7.003, 3.17, 20.117], [0.289, 9.999, 19.913], [1.948, 6.073, 12.843], [0.625, 7.237, 15.601], [9.185, 8.895, 15.471], [7.394, 8.591, 14.274], [1.875, 8.262, 11.455], [10.476, 5.561, 13.022], [7.316, 5.284, 17.894]]}, "structure_after_r2SCAN": {"cell_angstrom": [10.5, 10.5, 31.0], "elements": "O Si O Si O O O O O O Si O Si O O O O Si O Si O O O Si O O Si O O O O Si Si Si O O Si O Si O O O O O O O Si Si Si O Si O Si Si O Si O O O O Si O Si Si O O O O O O Si O O Hf O O Hf Hf Hf Hf O Hf O O Hf O Hf Hf Hf Hf O Hf O O O Hf O O Hf Hf O O O O O O O O O O O Hf Hf O O O O O Hf O Hf Hf O Hf Hf O O O Hf O O O O O O O Hf O O O O O O O P O O P O O O O O O O O U O P O P O O O U O O O O U O O U O", "tags": "011100111010010010100100011001100000111000110001110100000111101111111011211212222112122221111221122112222122121211212221211211122221121111121211111111111111111111111111111111", "positions_angstrom": [[3.092, 1.121, 7.852], [8.818, 9.407, 10.39], [5.336, 5.956, 10.047], [7.858, 8.175, 12.761], [2.183, 6.984, 6.061], [3.866, 6.94, 8.102], [1.275, 2.023, 9.93], [9.882, 8.3, 9.912], [5.581, 7.857, 18.115], [9.058, 6.115, 8.77], [1.979, 9.85, 11.262], [5.565, 9.463, 7.694], [1.804, 0.98, 8.818], [0.028, 5.989, 10.961], [3.583, 2.873, 6.038], [0.832, 9.074, 6.7], [9.498, 2.604, 10.864], [8.568, 6.41, 7.26], [2.105, 10.115, 9.665], [7.041, 9.083, 8.255], [3.903, 4.361, 8.335], [8.519, 9.407, 11.963], [1.005, 6.893, 8.373], [4.42, 4.039, 6.821], [9.868, 6.897, 6.37], [6.894, 7.326, 11.802], [6.27, 1.668, 11.745], [9.535, 0.22, 5.691], [8.294, 2.97, 8.321], [0.758, 0.331, 11.795], [3.317, 10.212, 12.06], [8.001, 0.454, 6.224], [0.483, 0.132, 6.426], [3.167, 1.306, 6.247], [6.786, 10.088, 5.486], [8.024, 4.979, 6.637], [4.688, 0.928, 15.753], [5.942, 5.071, 12.482], [7.296, 4.225, 12.266], [7.524, 7.674, 7.502], [7.779, 2.079, 6.046], [0.487, 0.898, 7.873], [7.328, 9.077, 9.809], [7.083, 2.685, 12.717], [7.997, 10.326, 7.753], [5.934, 3.531, 7.028], [3.774, 6.914, 6.457], [8.139, 2.871, 9.948], [4.414, 0.66, 12.701], [4.261, 4.431, 15.3], [7.532, 3.424, 6.969], [4.251, 7.149, 12.108], [3.947, 5.738, 9.208], [5.308, 9.598, 6.097], [4.627, 8.132, 5.746], [0.841, 7.464, 6.849], [4.285, 0.281, 5.679], [7.004, 1.724, 10.299], [8.531, 7.211, 16.553], [9.472, 0.314, 9.979], [10.498, 1.331, 10.72], [4.343, 5.45, 5.993], [10.316, 6.782, 9.542], [5.592, 6.384, 11.603], [7.602, 4.234, 10.652], [4.314, 4.246, 17.848], [4.101, 0.848, 14.256], [2.779, 5.935, 10.325], [9.54, 10.126, 14.427], [1.712, 0.873, 5.615], [2.715, 6.874, 11.663], [4.653, 2.037, 11.81], [3.448, 2.984, 23.347], [6.367, 0.999, 19.919], [0.433, 1.775, 17.866], [8.648, 8.23, 25.302], [1.161, 8.114, 19.966], [9.945, 2.979, 24.93], [2.034, 8.232, 23.829], [4.697, 2.98, 24.932], [6.168, 9.98, 23.54], [6.388, 8.224, 19.907], [9.062, 4.32, 19.454], [8.697, 6.478, 23.344], [9.125, 10.035, 21.175], [8.648, 1.232, 25.302], [9.945, 6.479, 24.93], [9.946, 9.978, 24.931], [7.282, 1.229, 23.826], [3.916, 8.786, 17.97], [7.612, 8.089, 21.699], [8.523, 3.091, 21.172], [7.572, 1.215, 21.646], [8.697, 9.978, 23.345], [3.399, 8.232, 25.305], [5.725, 4.589, 19.174], [2.142, 1.063, 21.673], [3.398, 4.736, 25.306], [2.033, 4.732, 23.83], [3.886, 6.52, 21.151], [5.067, 9.938, 19.528], [0.589, 4.73, 25.352], [3.398, 1.233, 25.304], [8.648, 4.731, 25.303], [0.92, 6.481, 23.541], [2.6, 7.799, 16.708], [8.699, 2.98, 23.344], [5.842, 8.229, 25.35], [2.305, 8.272, 21.68], [6.17, 2.979, 23.541], [5.732, 6.297, 20.212], [4.696, 9.979, 24.931], [1.12, 1.167, 19.598], [3.064, 1.812, 19.398], [5.841, 1.229, 25.353], [10.13, 8.142, 21.385], [0.919, 2.98, 23.543], [0.92, 9.982, 23.542], [7.283, 4.729, 23.826], [9.911, 1.529, 20.804], [2.032, 1.231, 23.83], [8.912, 6.478, 21.337], [9.907, 4.396, 16.693], [7.282, 8.23, 23.827], [3.658, 9.964, 21.167], [2.17, 3.746, 16.602], [1.188, 1.42, 15.184], [3.448, 9.981, 23.346], [4.696, 6.479, 24.93], [6.169, 6.479, 23.54], [3.448, 6.482, 23.346], [7.618, 4.851, 21.745], [7.672, 9.918, 19.816], [0.59, 8.23, 25.354], [10.152, 4.513, 21.79], [4.888, 8.323, 21.401], [3.431, 2.67, 21.078], [6.847, 1.45, 17.969], [4.3, 4.426, 20.697], [0.59, 1.229, 25.354], [0.422, 6.007, 20.117], [5.841, 4.728, 25.352], [8.259, 7.016, 19.429], [2.504, 9.684, 19.412], [7.481, 1.066, 16.626], [5.99, 0.193, 12.423], [4.09, 2.197, 16.544], [0.858, 4.713, 20.858], [0.529, 7.136, 17.95], [9.27, 7.378, 13.236], [6.321, 1.124, 15.576], [0.46, 9.121, 16.508], [4.836, 1.242, 21.338], [8.573, 4.829, 13.065], [7.952, 10.109, 16.738], [4.336, 10.14, 16.625], [9.011, 5.707, 18.004], [3.028, 7.139, 19.494], [1.091, 7.709, 16.587], [1.275, 3.47, 20.117], [3.731, 3.741, 16.475], [8.598, 1.98, 16.167], [2.108, 5.083, 21.695], [0.432, 4.036, 13.992], [0.331, 2.714, 16.048], [6.728, 3.03, 19.996], [0.08, 9.867, 19.722], [1.946, 6.072, 12.857], [0.53, 6.943, 15.382], [9.045, 8.752, 15.43], [7.287, 8.545, 14.208], [1.858, 8.242, 11.457], [10.466, 5.643, 13.108], [7.166, 5.072, 17.796]]}, "run_times": ["melt and quench of 2 cells with the learned potential PET-MAD, 64 runs (174 atoms): 2,369 to 5,615 s each on 4 vCPUs (AMD EPYC, Intel Xeon).", "r²SCAN relaxation, 128 runs (174 atoms): 483 to 8,116 s each on 16 vCPUs (AMD EPYC, Intel Xeon).", "HSE06 single point, 4 runs (174 atoms): 619 to 844 s each on 16 vCPUs (AMD EPYC)."]}